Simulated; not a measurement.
{"formula": "Mn2Pd2PtAu2", "space_group": "C2/m", "property": "electric field gradients and quadrupole couplings", "method": {"name": "r²SCAN", "program": "our DFT code", "known_error": "These runs use our DFT code's usual PAW data, as the ground state did."}, "notes": ["The gradients are for atoms at rest. Vzz is the tensor's principal value of largest size. A coupling is the size of eQVzz/h, for the isotope's tabulated quadrupole moment Q (Stone, IAEA, INDC(NDS)-0833, 2021).", "Spin–orbit coupling is left out, which can move the gradients at and beside Pt and Au. In our tests it moved some heavy elements' by next to nothing, and Bi's in Bi₂Se₃ by over half.", "We haven't compared a gradient at Pt with measurement, so the known error doesn't cover it.", "The gradients are those of the magnetic state, whose order, uneven filling of the orbitals or slight distortion can give a site a gradient or an asymmetry that the structure's symmetry forbids. Where it makes a site's atoms differ, the largest is given. An NQR line leaves out the hyperfine field of that order, which would split it.", "The remaining notes are on the crystal's structure and ground state.", "r²SCAN can give a metal moments that are too large, or that the real one lacks, and can choose the wrong order."], "caution": "Some of these results are doubtful; see the notes after them.", "values": {"sites": {"Mn": {"Vzz_1e21_V_per_m2": -1.4, "asymmetry": 0.58, "isotope": "55Mn", "quadrupole_coupling_size_MHz": 11.2, "highest_NQR_line_MHz": 3.17}, "Pd": {"Vzz_1e21_V_per_m2": 3.29, "asymmetry": 0.05, "isotope": "105Pd", "quadrupole_coupling_size_MHz": 52.5, "highest_NQR_line_MHz": 15.7}, "Pt": {"Vzz_1e21_V_per_m2": 12.1, "asymmetry": 0.71}, "Au": {"Vzz_1e21_V_per_m2": 4.32, "asymmetry": 0.73, "Vzz_axis": "along b", "isotope": "197Au", "quadrupole_coupling_size_MHz": 57.2, "highest_NQR_line_MHz": 31.0}}}, "structure": {"cell": {"a": 8.658, "b": 4.012, "c": 6.414, "beta": 100.35}, "sites": [["Mn", "4i", 0.29, 0, 0.8567], ["Pd", "4i", 0.421, 0, 0.2675], ["Pt", "2a", 0, 0, 0], ["Au", "4i", 0.1405, 0, 0.4278]], "relaxed_in": "r²SCAN", "starting_structure": "a calculated one from the Alexandria database"}, "ground_state": {"method": "r²SCAN", "program": "our DFT code", "energy_above_hull_meV_per_atom": 55, "magnetic_order": "antiferromagnetic"}, "notes_on_the_results": {"notes": ["By Löwdin's projections in our DFT code, Au's d orbitals hold 9.72 electrons, and dxy + dx²−y² − (dxz + dyz)/2 − dz² is −0.01, with z along the axis of Vzz. These counts move charge from anions to cations, so they compare only between sites with like neighbours, and to about 0.03 electron. A positive imbalance makes Vzz more positive, but uneven p orbitals, which aren't counted, often outweigh it.", "The gradient at Pd and Pt is what is left of large parts that cancel. In our repeats of gradients over 0.3 × 10²¹ V/m² that passed our other checks, our DFT code's and VASP's sizes differed by over a quarter at 3 of 36 sites of Pd.", "The gradient at Au is less sure than the known error says. Those of linear gold(I) were 11 to 38% too small, and those of square-planar gold(III) up to 1.9 mm/s off, most of all where the measured one is near zero.", "At Mn, Pd and Pt, a coarser mesh of k-points may change the gradient by up to a quarter, or by 0.04 × 10²¹ V/m² where it is small.", "The remaining notes are on the crystal's structure and ground state.", "The crystal's relaxation moved far from the starting structure."]}, "run_times": {"this_property": ["Our DFT code, r²SCAN single point with electric field gradients (14 atoms, 864 k-points, spin-polarised): 57 s on 16 vCPUs (Intel Xeon).", "Our DFT code, r²SCAN single point with electric field gradients on a coarser k-mesh as a check (14 atoms, 392 k-points, spin-polarised): 30 s on 16 vCPUs (Intel Xeon).", "Our DFT code, r²SCAN single point (14 atoms, 392 k-points, spin-polarised): 63 s on 16 vCPUs (Intel Xeon).", "Together these used 40 vCPU-minutes."]}}